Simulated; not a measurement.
{"formula": "Yb3Ag2", "space_group": "P4/mbm", "property": "electric field gradients and quadrupole couplings", "method": {"name": "r²SCAN", "program": "dft", "known_error": "In our tests on 74 crystals, 83 quadrupole couplings of various elements lay typically 10% from the measured ones, and within 25% four times in five, though small ones can be far off."}, "notes": ["The gradients are for atoms at rest. Vzz is the tensor's principal value of largest size. A site's number counts its element's sites in the structure's order.", "Spin–orbit coupling is left out, which can move the gradients at and beside Yb. In our tests it moved some heavy elements' by next to nothing, and Bi's in Bi₂Se₃ by over half.", "The remaining notes are on the crystal's structure and ground state.", "r²SCAN binds trivalent Yb too weakly, by about 0.6 eV for each Yb atom beyond its usual error, and divalent YbCl₂ by 0.4, in our tests against measurement. It also puts Yb's filled 4f levels too high, which narrows the gap of a compound of divalent Yb or closes it."], "caution": "Some of these results are doubtful; see the notes after them.", "structure": {"cell": {"a": 8.037, "c": 4.112}, "sites": [["Yb", "2a", 0, 0, 0], ["Yb", "4h", 0.1664, 0.6664, 0.5], ["Ag", "4g", 0.3726, 0.8726, 0]], "relaxed_in": "r²SCAN", "starting_structure": "a measured one from the Crystallography Open Database"}, "values": {"sites": {"Yb1": {"Vzz_1e21_V_per_m2": null}, "Yb2": {"Vzz_1e21_V_per_m2": null}, "Ag": {"Vzz_1e21_V_per_m2": -3.5, "asymmetry": 0.64, "Vzz_axis": "at right angles to c (towards a neighbouring Ag)"}}}, "ground_state": {"method": "r²SCAN", "program": "dft", "energy_above_hull_meV_per_atom": 0, "magnetic_order": "none"}, "notes_on_the_results": {"notes": ["In 10²¹ V/m², Vzz comes out as +5.15 (asymmetry 0.00) at Yb1 and +8.64 (asymmetry 0.29) at Yb2. That isn't given as a value, since the f shell may be partly filled, and this calculation can't be relied on for which of its orbitals are filled.", "By Löwdin's projections, Ag's d orbitals hold 9.75 electrons, and dxy + dx²−y² − (dxz + dyz)/2 − dz² is 0.00, with z along the axis of Vzz. These counts move charge from anions to cations, so they compare only between sites with like neighbours, and to about 0.03 electron. A positive imbalance makes Vzz more positive, but uneven p orbitals, which aren't counted, often outweigh it.", "The remaining notes are on the crystal's structure and ground state.", "Its volume ends 7% smaller than in the measured structure from which it began, which is beyond the usual error.", "Learned potentials relaxed some other structures of this formula and put them higher, and DFT didn't calculate them, so one may still be lower.", "Spin–orbit coupling takes the ground state's density of states at the Fermi level from 0.98 to 2.48 per eV per atom. So large a change may come from a sharp peak, and is then unreliable."]}, "run_times": {"this_property": ["r²SCAN single point with electric field gradients, 2 runs (10 atoms): 24 s (704 k-points) and 41 s (1,400 k-points) on 16 vCPUs (AMD EPYC).", "r²SCAN single point (10 atoms, 350 k-points): 52 s on 4 vCPUs (AMD EPYC).", "Together these used 21 vCPU-minutes."]}}